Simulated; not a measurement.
{"formula": "BiOI", "space_group": "P4/nmm", "property": "the optical frequencies, with the atoms that move in each", "method": {"name": "lattice dynamics at Γ, starting from the crystal as relaxed in HSE06+D3", "program": "our DFT code", "run_in": "HSE06+D3", "as_run": ["Our DFT code calculated the vibrations at Γ by perturbation theory in HSE06+D3, for the relaxed crystal."], "in_general": "The harmonic frequencies at the zone centre of the primitive cell are calculated in the ground state's own method and magnetic order, for a metal or an insulator. They leave out the longitudinal shift, anharmonicity and the rest of the zone, so they can't show that a crystal is stable. Against 15 or more crystals' measurements, r²SCAN's and HSE06's highest frequency was typically 2 or 3% off, more if soft. Our DFT code gives the force constants, or VASP the forces on displaced atoms, from which our own scripts take them. The scripts impose the crystal's symmetry and the acoustic sum rule, and find the modes."}, "notes": ["Our DFT code calculated the vibrations at Γ by perturbation theory in HSE06+D3, for the relaxed crystal."], "values": {"lowest_optical_vibration_at_Γ_in_cm⁻¹": 54, "highest_vibration_at_Γ_without_the_longitudinal_shift_in_cm⁻¹": 462}, "structure": {"origin_choice": 2, "cell": {"a": 3.945, "c": 8.944}, "sites": [["Bi", "2c", 0.25, 0.25, 0.1359], ["O", "2a", 0.75, 0.25, 0], ["I", "2c", 0.25, 0.25, 0.662]], "relaxed_in": "HSE06+D3", "starting_structure": "a measured one from the Crystallography Open Database"}, "notes_on_the_results": {"notes": ["Optical vibrations at Γ in cm⁻¹, each with the element that has the largest share of its kinetic energy: 54 (×2, 61% I), 66 (×2, 100% Bi), 70 (×2, 100% I), 97 (92% I), 98 (64% I), 162 (92% Bi), 252 (×2, 95% O), 376 (100% O), 418 (×2, 100% O), 462 (95% O). In a polar crystal these are the transverse frequencies.", "Each element's frequency in cm⁻¹, if one of its atoms moved in every primitive cell, all in step, with the other atoms held, as a root mean square over sites and directions: Bi 94, O 368 and I 77. That leaves out the forces between an atom and its own copies, the nearest 3.9 Å away, so an atom that moved alone could be far faster. The root mean square of all the frequencies at Γ, with the three acoustic ones as zero, is 224 cm⁻¹."]}, "run_times": {"this_calculation": ["Our DFT code, HSE06+D3 DFPT Γ-point phonons with their ground state (6 atoms, 147 k-points): 88 s on 32 vCPUs (AMD EPYC)."]}}